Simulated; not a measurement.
{"series": "A free film of a compound in the phase monoclinic (P2₁/c) with (001) faces, 6 layers of cations thick, at -1.5% biaxial strain, bare", "what_changes": "the compound", "about": "These values are gathered from the members' own records, and the series may have further members that aren't given here. A pair of members is compared in the methods that have both. The methods disagree on it if two put it in opposite orders, each by more than any stated margin, and it's otherwise too close to tell if one is within that margin. Signs are counted likewise. A percentage is null where the mean size is within the margin. Agreement between methods doesn't show that they're right.", "quantities": [{"quantity": "the mean surface energy of its two faces, in J/m²", "methods_and_checks": ["Single points, in VASP unless another code is named, on r²SCAN+rVV10 structures that the learned potential PET-MAD searched, at 0 K with static nuclei. One-shot HSE06 is HSE06's energy and levels on r²SCAN+rVV10's orbitals, without self-consistency. r²SCAN+rVV10's bare surface energies, as means over Wulff shapes, against 17 measured on oxides, nearly all by calorimetry on powders: 28% off on average (our mark is 25%), and 7 are too large in size; the changes between them are 79% off (mark 50%), and 37 of 49 go the right way. This missed our marks. The measurements disagree too: monoclinic ZrO2 has 3.45 J/m² by its heat of solution (Radha et al., 2009), and 1.93 by that of adsorbing water (Drazin and Castro, 2015). r²SCAN+rVV10's shifts of the outer atoms, against 18 from diffraction on TiO2, Al2O3, MgO and ZnO: 64% off on average (our mark is 40%), and 12 are too large in size; 16 of 18 have the right sign. This missed our marks. A search with twice the effort, from another seed, found a lower form, by over 0.02 J/m², in 0 of 40 bare films that keep their phase. The largest gain was 0.00 J/m², or 0% of their mean surface energy. The records give the forms so found, but a film with no such start may have missed as much."], "members": [{"member": "HfO2", "r²SCAN+rVV10": 1.966, "r²SCAN": 1.697, "PBEsol": 1.637, "LDA": 1.942, "one-shot HSE06": 1.549, "HSE06": 1.545}, {"member": "ZrO2", "r²SCAN+rVV10": 1.755, "r²SCAN": 1.51, "PBEsol": 1.491, "LDA": 1.796, "one-shot HSE06": 1.416, "HSE06": 1.417}, {"member": "Hf0.5Zr0.5O2", "r²SCAN+rVV10": 1.855, "r²SCAN": 1.598, "PBEsol": 1.562, "LDA": 1.867, "one-shot HSE06": 1.479, "HSE06": 1.477}], "agreement": {"margin": 0.02, "all methods": {"on_each_member's_sign": {"agree": 3, "disagree": 0}, "on_each_pair's_order": {"agree": 3, "disagree": 0}}, "r²SCAN against r²SCAN+rVV10": {"on_each_member's_sign": {"agree": 3, "disagree": 0}, "on_each_pair's_order": {"agree": 3, "disagree": 0}, "mean_difference": -0.257, "mean_absolute_difference_as_percent_of_the_mean_size": 13.8, "mean_absolute_difference_in_changes_between_members_as_percent_of_their_mean_size": 11.4}, "PBEsol against r²SCAN+rVV10": {"on_each_member's_sign": {"agree": 3, "disagree": 0}, "on_each_pair's_order": {"agree": 3, "disagree": 0}, "mean_difference": -0.295, "mean_absolute_difference_as_percent_of_the_mean_size": 15.9, "mean_absolute_difference_in_changes_between_members_as_percent_of_their_mean_size": 30.8}, "LDA against r²SCAN+rVV10": {"on_each_member's_sign": {"agree": 3, "disagree": 0}, "on_each_pair's_order": {"agree": 3, "disagree": 0}, "mean_difference": 0.00967, "mean_absolute_difference_as_percent_of_the_mean_size": 1.4, "mean_absolute_difference_in_changes_between_members_as_percent_of_their_mean_size": 30.8}, "one-shot HSE06 against r²SCAN+rVV10": {"on_each_member's_sign": {"agree": 3, "disagree": 0}, "on_each_pair's_order": {"agree": 3, "disagree": 0}, "mean_difference": -0.377, "mean_absolute_difference_as_percent_of_the_mean_size": 20.3, "mean_absolute_difference_in_changes_between_members_as_percent_of_their_mean_size": 37.0}, "HSE06 against r²SCAN+rVV10": {"on_each_member's_sign": {"agree": 3, "disagree": 0}, "on_each_pair's_order": {"agree": 3, "disagree": 0}, "mean_difference": -0.379, "mean_absolute_difference_as_percent_of_the_mean_size": 20.4, "mean_absolute_difference_in_changes_between_members_as_percent_of_their_mean_size": 39.3}}}, {"quantity": "the film's energy over the compound's usual crystal, in meV per cation", "methods_and_checks": ["Single points, in VASP unless another code is named, on r²SCAN+rVV10 structures that the learned potential PET-MAD searched, at 0 K with static nuclei. One-shot HSE06 is HSE06's energy and levels on r²SCAN+rVV10's orbitals, without self-consistency. r²SCAN+rVV10's bare surface energies, as means over Wulff shapes, against 17 measured on oxides, nearly all by calorimetry on powders: 28% off on average (our mark is 25%), and 7 are too large in size; the changes between them are 79% off (mark 50%), and 37 of 49 go the right way. This missed our marks. The measurements disagree too: monoclinic ZrO2 has 3.45 J/m² by its heat of solution (Radha et al., 2009), and 1.93 by that of adsorbing water (Drazin and Castro, 2015). r²SCAN+rVV10's shifts of the outer atoms, against 18 from diffraction on TiO2, Al2O3, MgO and ZnO: 64% off on average (our mark is 40%), and 12 are too large in size; 16 of 18 have the right sign. This missed our marks. A search with twice the effort, from another seed, found a lower form, by over 0.02 J/m², in 0 of 40 bare films that keep their phase. The largest gain was 0.00 J/m², or 0% of their mean surface energy. The records give the forms so found, but a film with no such start may have missed as much."], "members": [{"member": "HfO2", "r²SCAN+rVV10": 545.7, "r²SCAN": 478.8, "PBEsol": 457.7, "LDA": 519.6, "one-shot HSE06": 434.4, "HSE06": 432.9}, {"member": "ZrO2", "r²SCAN+rVV10": 496.4, "r²SCAN": 433.8, "PBEsol": 417.8, "LDA": 484.3, "one-shot HSE06": 398.2, "HSE06": 398.8}, {"member": "Hf0.5Zr0.5O2", "r²SCAN+rVV10": 520.3, "r²SCAN": 455.4, "PBEsol": 437.2, "LDA": 501.5, "one-shot HSE06": 415.3, "HSE06": 414.8}], "agreement": {"margin": 3.0, "all methods": {"on_each_member's_sign": {"agree": 3, "disagree": 0}, "on_each_pair's_order": {"agree": 3, "disagree": 0}}, "r²SCAN against r²SCAN+rVV10": {"on_each_member's_sign": {"agree": 3, "disagree": 0}, "on_each_pair's_order": {"agree": 3, "disagree": 0}, "mean_difference": -64.8, "mean_absolute_difference_as_percent_of_the_mean_size": 12.4, "mean_absolute_difference_in_changes_between_members_as_percent_of_their_mean_size": 8.7}, "PBEsol against r²SCAN+rVV10": {"on_each_member's_sign": {"agree": 3, "disagree": 0}, "on_each_pair's_order": {"agree": 3, "disagree": 0}, "mean_difference": -83.2, "mean_absolute_difference_as_percent_of_the_mean_size": 16.0, "mean_absolute_difference_in_changes_between_members_as_percent_of_their_mean_size": 19.1}, "LDA against r²SCAN+rVV10": {"on_each_member's_sign": {"agree": 3, "disagree": 0}, "on_each_pair's_order": {"agree": 3, "disagree": 0}, "mean_difference": -19.0, "mean_absolute_difference_as_percent_of_the_mean_size": 3.6, "mean_absolute_difference_in_changes_between_members_as_percent_of_their_mean_size": 28.4}, "one-shot HSE06 against r²SCAN+rVV10": {"on_each_member's_sign": {"agree": 3, "disagree": 0}, "on_each_pair's_order": {"agree": 3, "disagree": 0}, "mean_difference": -105.0, "mean_absolute_difference_as_percent_of_the_mean_size": 20.1, "mean_absolute_difference_in_changes_between_members_as_percent_of_their_mean_size": 26.6}, "HSE06 against r²SCAN+rVV10": {"on_each_member's_sign": {"agree": 3, "disagree": 0}, "on_each_pair's_order": {"agree": 3, "disagree": 0}, "mean_difference": -105.0, "mean_absolute_difference_as_percent_of_the_mean_size": 20.2, "mean_absolute_difference_in_changes_between_members_as_percent_of_their_mean_size": 30.8}}}, {"quantity": "the film's gap, in eV", "methods_and_checks": ["Single points, in VASP unless another code is named, on r²SCAN+rVV10 structures that the learned potential PET-MAD searched, at 0 K with static nuclei. One-shot HSE06 is HSE06's energy and levels on r²SCAN+rVV10's orbitals, without self-consistency. The crystals' ionisation energies in HSE06, one-shot or self-consistent, against 9 from photoemission on oxides and GaN: 7% off on average (our mark is 10%), and 3 are too large in size; the changes between them are 71% off (mark 50%), and 24 of 27 go the right way. This missed our marks. A search with twice the effort, from another seed, found a lower form, by over 0.02 J/m², in 0 of 40 bare films that keep their phase. The largest gain was 0.00 J/m², or 0% of their mean surface energy. The records give the forms so found, but a film with no such start may have missed as much. One-shot gaps are wider than self-consistent ones by 10% in TiO2, 32% in CeO2, and within 5% of them in our other compounds that had both."], "members": [{"member": "HfO2", "r²SCAN+rVV10": 4.25, "one-shot HSE06": 5.46, "HSE06": 5.34}, {"member": "ZrO2", "r²SCAN+rVV10": 4.02, "one-shot HSE06": 5.22, "HSE06": 5.1}, {"member": "Hf0.5Zr0.5O2", "r²SCAN+rVV10": 3.91, "one-shot HSE06": 5.13, "HSE06": 5.02}], "agreement": {"margin": 0.05, "all methods": {"on_each_member's_sign": {"agree": 3, "disagree": 0}, "on_each_pair's_order": {"agree": 3, "disagree": 0}}, "one-shot HSE06 against r²SCAN+rVV10": {"on_each_member's_sign": {"agree": 3, "disagree": 0}, "on_each_pair's_order": {"agree": 3, "disagree": 0}, "mean_difference": 1.21, "mean_absolute_difference_as_percent_of_the_mean_size": 29.8, "mean_absolute_difference_in_changes_between_members_as_percent_of_their_mean_size": 5.9}, "HSE06 against r²SCAN+rVV10": {"on_each_member's_sign": {"agree": 3, "disagree": 0}, "on_each_pair's_order": {"agree": 3, "disagree": 0}, "mean_difference": 1.09, "mean_absolute_difference_as_percent_of_the_mean_size": 26.9, "mean_absolute_difference_in_changes_between_members_as_percent_of_their_mean_size": 8.8}}}, {"quantity": "the crystal's ionisation energy through the film's faces, as their mean, in eV", "methods_and_checks": ["Single points, in VASP unless another code is named, on r²SCAN+rVV10 structures that the learned potential PET-MAD searched, at 0 K with static nuclei. One-shot HSE06 is HSE06's energy and levels on r²SCAN+rVV10's orbitals, without self-consistency. The crystals' ionisation energies in HSE06, one-shot or self-consistent, against 9 from photoemission on oxides and GaN: 7% off on average (our mark is 10%), and 3 are too large in size; the changes between them are 71% off (mark 50%), and 24 of 27 go the right way. This missed our marks. A search with twice the effort, from another seed, found a lower form, by over 0.02 J/m², in 0 of 40 bare films that keep their phase. The largest gain was 0.00 J/m², or 0% of their mean surface energy. The records give the forms so found, but a film with no such start may have missed as much. One-shot gaps are wider than self-consistent ones by 10% in TiO2, 32% in CeO2, and within 5% of them in our other compounds that had both."], "members": [{"member": "HfO2", "r²SCAN+rVV10": 7.91, "one-shot HSE06": 8.65, "HSE06": 8.64}, {"member": "ZrO2", "r²SCAN+rVV10": 7.77, "one-shot HSE06": 8.51, "HSE06": 8.49}, {"member": "Hf0.5Zr0.5O2", "r²SCAN+rVV10": 7.83, "one-shot HSE06": 8.56, "HSE06": 8.54}], "agreement": {"margin": 0.05, "all methods": {"on_each_member's_sign": {"agree": 3, "disagree": 0}, "on_each_pair's_order": {"agree": 2, "disagree": 0, "too_close_to_tell": 1}}, "one-shot HSE06 against r²SCAN+rVV10": {"on_each_member's_sign": {"agree": 3, "disagree": 0}, "on_each_pair's_order": {"agree": 2, "disagree": 0, "too_close_to_tell": 1}, "mean_difference": 0.737, "mean_absolute_difference_as_percent_of_the_mean_size": 9.4, "mean_absolute_difference_in_changes_between_members_as_percent_of_their_mean_size": 7.1}, "HSE06 against r²SCAN+rVV10": {"on_each_member's_sign": {"agree": 3, "disagree": 0}, "on_each_pair's_order": {"agree": 2, "disagree": 0, "too_close_to_tell": 1}, "mean_difference": 0.72, "mean_absolute_difference_as_percent_of_the_mean_size": 9.2, "mean_absolute_difference_in_changes_between_members_as_percent_of_their_mean_size": 14.3}}}, {"quantity": "the mean surface stress, in N/m", "methods_and_checks": ["Single points, in VASP unless another code is named, on r²SCAN+rVV10 structures that the learned potential PET-MAD searched, at 0 K with static nuclei. One-shot HSE06 is HSE06's energy and levels on r²SCAN+rVV10's orbitals, without self-consistency. It hasn't been checked against measurements. A search with twice the effort, from another seed, found a lower form, by over 0.02 J/m², in 0 of 40 bare films that keep their phase. The largest gain was 0.00 J/m², or 0% of their mean surface energy. The records give the forms so found, but a film with no such start may have missed as much."], "members": [{"member": "HfO2", "r²SCAN+rVV10": 4.74}, {"member": "ZrO2", "r²SCAN+rVV10": 4.59}, {"member": "Hf0.5Zr0.5O2", "r²SCAN+rVV10": 4.69}]}]}